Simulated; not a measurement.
{"formula": "Dy2O3", "space_group": "C2/m", "property": "band gap", "method": {"name": "HSE06, without phonons or spin–orbit coupling", "program": "our DFT code"}, "notes": ["HSE06's band edges were sought on its k-mesh, at points where the ground state's bands lie at or near their edges, and where its own levels pointed to a narrower gap. So a place that symmetry doesn't fix is usually taken from those bands, and is only rough.", "Real 4f levels can lie within the gap, and absorb light below it.", "Coordinates of k are in the reciprocal axes of the conventional cell.", "The remaining notes are on the crystal's structure and ground state.", "Dy is calculated as trivalent, with its 4f electrons held in the core, so their moment and levels are left out. Its PAW file is pslibrary's, regenerated with an added f projector that was set by agreement with VASP."], "caution": "The crystal's structure or ground state is in some doubt; see the notes after the results.", "structure": {"cell": {"a": 13.91, "b": 3.486, "c": 8.596, "beta": 100.07}, "sites": [["Dy", "4i", 0.135, 0, 0.487], ["Dy", "4i", 0.1907, 0, 0.1373], ["Dy", "4i", 0.4669, 0, 0.1869], ["O", "2a", 0, 0, 0], ["O", "4i", 0.0287, 0, 0.6564], ["O", "4i", 0.2941, 0, 0.3764], ["O", "4i", 0.3251, 0, 0.0299], ["O", "4i", 0.3721, 0, 0.7175]], "relaxed_in": "r²SCAN", "starting_structure": "a calculated one from the Open Quantum Materials Database"}, "values": {"band_gap_eV": 5.56, "gap_type": "indirect", "valence_top_at": "Γ", "conduction_bottom_at": "zone-boundary point k = (1, 0, 0)", "least_direct_gap_eV": 5.75, "least_direct_gap_at": "near k = (0.88, 0, −0.06)"}, "measured": ["Measured on Dy2O3 (Ia-3): band gap 4.9 eV (optical edge).", "Measured on Dy2O3 (Ia-3): band gap 5.0 eV.", "Measured on Dy2O3 (Ia-3): band gap 4.8 eV.", "Measured on Dy2O3 (Ia-3): band gap 4.9 eV."], "ground_state": {"method": "r²SCAN", "program": "our DFT code", "energy_above_hull_meV_per_atom": 27, "band_gap_eV": 4.56, "magnetic_order_without_4f_moments": "none"}, "notes_on_the_results": {"notes": ["The remaining notes are on the crystal's structure and ground state.", "The crystal lies 27 meV per atom above another structure of this formula, one from the Materials Project in space group Ia-3."], "on_the_method": {"known_error": "In our tests on crystals other than halides to which it gave 4 to 6 eV, HSE06 missed 14 measured band gaps by 0.4 eV on average, nearly always too narrow, and 28 edges of absorption by as much, either way."}}, "run_times": {"this_property": ["Our DFT code, HSE06 single point with band energies (15 atoms, 36 k-points, bands at 6 k-points): 1.7 min on 16 vCPUs (AMD EPYC)."]}}